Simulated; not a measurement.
{"formula": "Rb5AsSe4Cl2", "space_group": "Amm2", "property": "spin–orbit splittings at the band edges", "method": {"name": "r²SCAN with spin–orbit coupling", "program": "dft", "known_error": "In our tests on 11 semiconductors with no atom heavier than tellurium, r²SCAN's split-off energies were typically 5% under the measured ones (in Carrier and Wei, arXiv:cond-mat/0403409), while its gaps are usually too narrow, and its spin splittings have had only one test against measurement (Sakano et al., arXiv:1205.3005)."}, "notes": ["The bands, and so the gap, were made self-consistent with spin–orbit coupling, with no atom moved.", "Coordinates of k are in the reciprocal axes of the conventional cell.", "The remaining notes are on the crystal's structure and ground state.", "The gap in r²SCAN+rVV10 is typically 20 to 30% too narrow, by our tests."], "structure": {"cell": {"a": 10.095, "b": 10.965, "c": 7.956}, "sites": [["Rb", "2a", 0, 0, 0], ["Rb", "8f", 0.2514, 0.1924, 0.497], ["As", "2b", 0.5, 0, 0.0269], ["Se", "4c", 0.3117, 0, 0.857], ["Se", "4e", 0.5, 0.1699, 0.199], ["Cl", "4d", 0, 0.2401, 0.2465]], "relaxed_in": "r²SCAN+rVV10", "starting_structure": "a calculated one from the Alexandria database"}, "values": {"r²SCAN_gap_without_the_coupling_eV": 1.66, "r²SCAN_gap_with_the_coupling_eV": 1.65, "valence_top_at": "near k = (0.08, 1, 0)", "conduction_bottom_at": "zone-boundary point k = (0, 1, 0)", "valence_spin_splitting_meV": 3, "valence_spin_splitting_coefficient_α_eV_Å": 0.1, "conduction_spin_splitting_meV": 0, "conduction_spin_splitting_coefficient_α_eV_Å": "under 0.05"}, "ground_state": {"method": "r²SCAN+rVV10", "program": "dft", "energy_above_hull_meV_per_atom": 71, "magnetic_order": "none"}, "notes_on_the_results": {"notes": ["Without the coupling, the valence edge at the zone-boundary point k = (0, 1, 0) has three levels within 303 meV. With it, the second pair of levels there lies 244 meV lower than the first, and the third 396 meV lower. The closest fit to one threefold level has a split-off energy of 191 meV. That doesn't count as a value, since levels so far apart may be unrelated, and fit by chance.", "Without the coupling, the conduction edge isn't a threefold level that lies clear of the other bands, so it gets no split-off energy.", "Spins at the valence edge: the band's two branches lie 3.2 meV apart. The edge lies 0.052 Å⁻¹ from the zone-boundary point k = (0, 1, 0), where time reversal makes them meet, and 1.4 meV higher than the band there. Near that point they part by 2αk, with a linear coefficient α of 0.10 eV Å along [0 1 0], under 0.05 along [1 0 0], and next to nothing at right angles to both. The edge was found in a direction in which α is under 0.05 eV Å. The spins mix Rashba's pattern with Dresselhaus's. Their component along any one axis makes up at most 89% of their squared length, with each direction of k weighted by its splitting squared. Rashba's pattern makes up 18% of the spins' squared length, with the same weights.", "Spins at the conduction edge: the band's two branches lie within 1 meV of each other. Near the zone-boundary point k = (0, 1, 0) they have no splitting that is linear in k, or one with a coefficient under 0.05 eV Å. The fit gives about 0.047, which is too small to be resolved here."]}, "run_times": {"this_property": ["r²SCAN single point, 2 runs (12 atoms): 18 s (32 k-points) and 36 s (96 k-points) on 4 vCPUs (Intel Xeon).", "r²SCAN single point with band energies (12 atoms, 32 k-points, bands at 54 k-points): 20 s on 16 vCPUs (Intel Xeon).", "r²SCAN single point with band energies (12 atoms, 32 k-points, bands at 4 k-points): 22 s on 4 vCPUs (Intel Xeon).", "r²SCAN+SOC single point with band energies (12 atoms, 32 k-points, with a search for the band edges over many further k-points): 70 s on 16 vCPUs (Intel Xeon).", "Together these used 29 vCPU-minutes."]}}